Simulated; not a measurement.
{"formula": "La3Ir2Si3", "space_group": "Cmcm", "property": "orbital make-up of the electronic states", "method": {"name": "r²SCAN, with Löwdin's projections of the states", "program": "our DFT code", "known_error": "In our tests on 61 crystals, our DFT code and VASP agreed within 0.05 eV on a centre and 1 point on a share nine times in ten, but another choice of orbitals often changes a share by 10 to 60% of itself, and typically moves a centre by 0.1 eV, or by 0.3 for an early metal's d and 0.7 for a metal's p."}, "notes": ["Our DFT code projects the states on free atoms' orbitals, made orthogonal by Löwdin's method, and our own script averages over energy, so counts and shares are approximate.", "A shell's centre is the mean energy of the middle 80% of its filled states, over all its element's atoms, and its marks are the means around their 10% and 90% points. Its count includes its share of the bonds, so a formally empty shell has one too.", "Energies are from the Fermi level, and states are counted down to −12 eV, or −17 for La 5d and Si 3p. A shell may have gaps between its marks, so its centre is a mean and needn't be a level. Weight in a distant band can pull a mark far out, and the centre too.", "Densities of states are of both spins, and are converged to about 5%, except beside narrow peaks and in dips. Those at the Fermi level are averaged over about 0.1 eV, so beside a steep edge they take in its tail.", "The rest of the states lies in shells that aren't named, such as most elements' outer s, or in no orbital, as between the atoms. Most metals' empty p shells aren't projected on, so their neighbours' counts and shares take in part of that weight.", "The d shell of La is wide enough to take in part of the neighbours' states, so its weight in the filled states and at the Fermi level can be too high.", "The f shell of La is empty in the free atom, so its count is mixed in from other states, and its weight in the filled states and at the Fermi level depends much on the projection.", "These states are calculated without spin–orbit coupling, which would split Ir 5d."], "values": {"filled_shells": {"La 5d": {"electrons_per_atom": 2.2, "centre_eV": -2.38, "lower_mark_eV": -6.9, "upper_mark_eV": -0.4}, "La 4f": {"electrons_per_atom": 0.2, "centre_eV": -1.76, "lower_mark_eV": -4.9, "upper_mark_eV": -0.2}, "Ir 5d": {"electrons_per_atom": 8.0, "centre_eV": -3.09, "lower_mark_eV": -5.1, "upper_mark_eV": -1.3}, "Si 3p": {"electrons_per_atom": 2.8, "centre_eV": -2.94, "lower_mark_eV": -5.7, "upper_mark_eV": -0.6}}, "states_at_the_fermi_level_per_eV_per_atom": 0.66, "mean_states_per_eV_per_atom_in_ranges_from_the_fermi_level": {"−1.5 to 0 eV": 0.66, "−0.3 to 0 eV": 0.59, "0 to 0.3 eV": 0.7, "0 to 1.5 eV": 0.64}, "shares_at_the_fermi_level_percent": {"La 5d": 36, "Si 3p": 27, "Ir 5d": 19, "La 4f": 5, "the rest": 13}, "states_at_the_fermi_level_per_eV_per_atom_of_its_element": {"La 5d": 0.64, "La 4f": 0.09, "Ir 5d": 0.5, "Si 3p": 0.48}}, "structure": {"cell": {"a": 4.223, "b": 11.524, "c": 14.74}, "sites": [["La", "4c", 0, 0.1471, 0.25], ["La", "8f", 0, 0.432, 0.1041], ["Ir", "8f", 0, 0.2805, 0.6065], ["Si", "4c", 0, 0.8424, 0.25], ["Si", "8f", 0, 0.1684, 0.0361]], "relaxed_in": "r²SCAN", "starting_structure": "a calculated one from the Alexandria database"}, "ground_state": {"method": "r²SCAN", "program": "our DFT code", "energy_above_hull_meV_per_atom": 92, "magnetic_order": "none"}, "notes_on_the_results": {"notes": ["Within 1.5 eV of the Fermi level the density of states, per eV and atom and averaged over about 0.1 eV, is highest (0.80) at the upper end of that range. Within 1.5 eV of the Fermi level it is lowest (0.40) at +1.35 eV."]}, "run_times": {"this_property": ["Our DFT code, r²SCAN single point with density of states (16 atoms, 243 k-points, 1,445-point k-mesh for the density of states): 61 s on 16 vCPUs (AMD EPYC)."]}}